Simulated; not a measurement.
{"formula": "BaLaCu2O5", "space_group": "P4/mmm", "property": "magnetic ground state among collinear orders", "method": {"name": "r²SCAN", "program": "dft", "known_error": "On oxides and halides that come out as metals without a U in our tests, it told rightly whether a magnet has a net moment or is an antiferromagnet in 25 of 44, and gave moments to 32 of 38 that have no magnetic order. Its competing phases and elements may have used any of our builds. Put on one zero, their energies agreed within 0.13 meV per atom in nine of ten, but about one magnetic run in fifty ended in another state."}, "notes": ["The moments are spins alone, and a site's is that within a sphere whose radius is about 0.4 of its atom's shortest bond.", "A label such as O1 counts that element's sites, in the structure's order.", "Without a U, r²SCAN can turn an insulating oxide or halide with moments into a metal.", "r²SCAN can give a metal moments that are too large, or that the real one lacks, and can choose the wrong order."], "caution": "Some of these results are doubtful; see the notes after them.", "values": {"magnetic_order": "antiferromagnetic", "kind_of_order_is_decided_in_this_method": true, "net_moment_μB_per_formula_unit": 0.0, "site_moments_μB": {"Cu": [0.63, -0.63], "O1": [0.28, -0.28]}, "list_of_orders": [{"order": "the ground state's order (spins opposed in all of the Cu–Cu pairs at 3.71 Å, all at 3.92 Å and none at 3.96 Å)", "energy_meV_per_magnetic_atom": -70}, {"order": "spins opposed in none of the Cu–Cu pairs at 3.71 Å, all at 3.92 Å and none at 3.96 Å", "energy_meV_per_magnetic_atom": -67}, {"order": "spins opposed in all of the Cu–Cu pairs at 3.71 Å, half at 3.92 Å and none at 3.96 Å (0.3 μB on Cu)", "energy_meV_per_magnetic_atom": -20}, {"order": "spins opposed in none of the Cu–Cu pairs at 3.71 Å, half at 3.92 Å and none at 3.96 Å (0.4 μB on Cu)", "energy_meV_per_magnetic_atom": -14.7}, {"order": "parallel spins (0.2 μB on Cu)", "energy_meV_per_magnetic_atom": 0}, {"order": "spins opposed in none of the Cu–Cu pairs at 3.71 Å, all at 3.92 Å and all at 3.96 Å (0.5 μB on Cu)", "energy_meV_per_magnetic_atom": 10.4}]}, "structure": {"cell": {"a": 3.928, "c": 7.685}, "sites": [["Ba", "1a", 0, 0, 0], ["La", "1b", 0, 0, 0.5], ["Cu", "2h", 0.5, 0.5, 0.2573], ["O", "1c", 0.5, 0.5, 0], ["O", "4i", 0, 0.5, 0.2966]], "relaxed_in": "r²SCAN", "starting_structure": "a calculated one from the Alexandria database"}, "ground_state": {"method": "r²SCAN", "program": "dft", "energy_above_hull_meV_per_atom": 20}, "notes_on_the_results": {"notes": ["By their coarse meshes of k-points, the list's energies can be several meV off.", "Spins are opposed in all of the Cu–Cu pairs at 3.73 Å and in all at 3.93 Å. The spins form (111) layers 1.3 Å apart, two up and two down. The pairs that O bridges at over 140° are Cu–O–Cu at 3.93 Å (163°), all opposed; and Cu–O–Cu at 3.95 Å (180°), all parallel.", "This is the lowest state found from 13 collinear starts. The list's distances and energies, per Cu, are from rougher runs with fewer k-points, on the structure relaxed from parallel spins. With the two compared states relaxed and with the full k-points, this state lies 70 meV per Cu below parallel spins. The list leaves out further states, from +1.3 up."]}}